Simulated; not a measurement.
{"formula": "K2IF", "space_group": "P4/nmm", "property": "electric field gradients and quadrupole couplings", "method": {"name": "r²SCAN+rVV10", "program": "dft", "known_error": "In our tests on 74 crystals, 83 quadrupole couplings of various elements lay typically 10% from the measured ones, and within 25% four times in five, though small ones can be far off."}, "notes": ["The gradients are for atoms at rest. Vzz is the tensor's principal value of largest size. A coupling is the size of eQVzz/h, for the isotope's tabulated quadrupole moment Q (Stone, IAEA, INDC(NDS)-0833, 2021). A site's number counts its element's sites in the structure's order.", "Spin–orbit coupling is left out, which can move the gradients at and beside I. In our tests it moved some heavy elements' by next to nothing, and Bi's in Bi₂Se₃ by over half.", "The remaining notes are on the crystal's structure and ground state.", "The gap of a halide in r²SCAN+rVV10 is typically 25 to 35% too narrow, by our tests.", "With spin–orbit coupling a gap in r²SCAN+rVV10 is usually too narrow, so it needn't be nearer the real one than the gap without."], "structure": {"origin_choice": 2, "cell": {"a": 4.954, "c": 9.805}, "sites": [["K", "2a", 0.75, 0.25, 0], ["K", "2c", 0.25, 0.25, 0.3346], ["I", "2c", 0.25, 0.25, 0.6948], ["F", "2c", 0.25, 0.25, 0.0814]], "relaxed_in": "r²SCAN+rVV10", "starting_structure": "a calculated one from the Alexandria database"}, "values": {"sites": {"K1": {"Vzz_1e21_V_per_m2": 2.87, "asymmetry": 0.0, "isotope": "39K", "quadrupole_coupling_size_MHz": 4.19, "highest_NQR_line_MHz": 2.09}, "K2": {"Vzz_1e21_V_per_m2": -2.45, "asymmetry": 0.0, "isotope": "39K", "quadrupole_coupling_size_MHz": 3.57, "highest_NQR_line_MHz": 1.78}, "I": {"Vzz_1e21_V_per_m2": -1.47, "asymmetry": 0.0, "Vzz_axis": "along c (along its bonds to F and K)", "isotope": "127I", "quadrupole_coupling_size_MHz": 24.5, "highest_NQR_line_MHz": 7.35}, "F": {"Vzz_1e21_V_per_m2": -0.52, "asymmetry": 0.0}}}, "ground_state": {"method": "r²SCAN+rVV10", "program": "dft", "energy_above_hull_meV_per_atom": 3, "magnetic_order": "none"}, "notes_on_the_results": {"notes": ["By Löwdin's projections, I's p orbital along the axis of Vzz holds 1.91 electrons, and the two across it 1.91 each on average. These counts move charge from anions to cations, so they compare only between sites with like neighbours, and to about 0.03 electron. In our tests an imbalance of under 0.2 electron followed the gradient poorly."]}, "run_times": {"this_property": ["r²SCAN+rVV10 single point with electric field gradients (8 atoms, 192 k-points): 15 s on 4 vCPUs (Intel Xeon).", "r²SCAN+rVV10 single point (8 atoms, 192 k-points): 19 s on 4 vCPUs (Intel Xeon).", "Together these used 2.3 vCPU-minutes."]}}